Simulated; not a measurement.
{"formula": "MnUI6", "space_group": "P-31m", "property": "a calculation that gave no result", "of": {"calculation": "a calculation of field gradients", "settings": {"element": "I", "spin_orbit": false}}, "method": {"name": "a calculation of field gradients, for the crystal as relaxed in r²SCAN+U+rVV10 (U = 1.7 eV on Mn)", "program": "dft"}, "notes": ["The remaining notes are on the crystal's structure and ground state.", "A partly filled 5f shell has several states in r²SCAN, and a calculation can end in one that is up to 0.1 eV per atom above the lowest, with another gap and another ranking of the magnetic orders. An order of the 5f electrons can distort a crystal far more here than it really does: in our tests it strained a cubic one by 3.5%.", "The ground state's moments on uranium are the spins alone, without the orbital moments that spin–orbit coupling brings. The real moments on uranium, and their order, may be quite different, or they may vanish.", "r²SCAN puts the filled 5f levels of uranium too high and the empty ones too low, so the real gap may be much wider than r²SCAN's, as it was by 1.5 to 2 eV in our tests of three dioxides.", "With spin–orbit coupling a gap in r²SCAN+U+rVV10 is usually too narrow, so it needn't be nearer the real one than the gap without.", "r²SCAN+U+rVV10 can choose the wrong magnetic order, or give one to a crystal that really has none."], "caution": "The crystal's structure or ground state is in some doubt; see the notes after the results.", "structure": {"cell": {"a": 7.269, "c": 7.154}, "sites": [["Mn", "1a", 0, 0, 0], ["U", "1b", 0, 0, 0.5], ["I", "6k", 0.3254, 0, 0.24]], "relaxed_in": "r²SCAN+U+rVV10 (U = 1.7 eV on Mn)", "starting_structure": "a calculated one from the Alexandria database"}, "ground_state": {"method": "r²SCAN+U+rVV10", "program": "dft", "energy_above_hull_meV_per_atom": 3, "magnetic_order": "antiferromagnetic", "kind_of_order_is_decided_in_this_method": false}, "notes_on_the_results": {"notes": ["The electrons settled in another state when they were calculated again.", "The remaining notes are on the crystal's structure and ground state.", "The crystal's relaxation began in space group C2/m with 8 atoms in the primitive cell, and ended within 0.03 Å of the higher symmetry of space group P-31m.", "The magnetic order is undecided, since the lowest states are too close to rank with confidence.", "The gap depends on the order: in r²SCAN+U+rVV10 and on the same k-points, another state, with a net moment of 3.0 μB per formula unit, has a gap that is 0.06 eV narrower.", "The ground state's band edges weren't searched for again with spin–orbit coupling, so its gap with that may be too wide."]}, "run_times": {"this_calculation": ["r²SCAN+U+rVV10 single point with electric field gradients, with its SCF unconverged, 3 runs (16 atoms, 96 k-points, spin-polarised): 12 to 19 min each on 16 vCPUs (Intel Xeon), summing to 47 min.", "r²SCAN+U+rVV10 single point with electric field gradients, 3 runs (16 atoms, 96 k-points, spin-polarised): 6.1 to 8.9 min each on 16 vCPUs (Intel Xeon), summing to 22 min.", "Together these used 18 vCPU-hours."]}}